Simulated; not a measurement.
{"formula": "CaCuNiF6", "space_group": "P4_2nm", "property": "band gap and magnetic moments under pressure", "method": {"name": "r²SCAN+U (U = 2.4 eV on Ni), from cells of slightly less and more volume with the shape and atoms relaxed, at 0 K", "program": "dft", "known_error": "In our tests of r²SCAN on nine mostly stiff crystals without moments, the gap's dE/d ln V was on average 1.0 eV from the measured one and its dE/dP 7 meV per GPa, though a soft crystal's error per GPa can be many times that, and those tests say nothing of a magnet's slopes."}, "notes": ["The remaining notes are on the crystal's structure and ground state.", "r²SCAN+U can choose the wrong magnetic order, or give one to a crystal that really has none."], "caution": "Some of these results are doubtful; see the notes after them.", "structure": {"cell": {"a": 4.802, "c": 9.795}, "sites": [["Ca", "2a", 0, 0, 0], ["Cu", "2a", 0, 0, 0.3305], ["Ni", "2a", 0, 0, 0.6673], ["F", "4c", 0.1801, 0.1801, 0.5055], ["F", "4c", 0.2159, 0.2159, 0.8205], ["F", "4c", 0.2101, 0.2101, 0.177]], "relaxed_in": "r²SCAN+U (U = 2.4 eV on Ni)", "starting_structure": "a calculated one from the Alexandria database"}, "values": {"gap_slope_with_pressure_meV_per_GPa": -1.0, "gap_slope_with_log_volume_eV": 0.11, "least_direct_gap_slope_with_log_volume_eV": 0.03, "log_moment_slope_with_log_volume": 0.05, "hydrostatic_bulk_modulus_GPa": 104}, "ground_state": {"method": "r²SCAN+U", "program": "dft", "energy_above_hull_meV_per_atom": 79, "band_gap_eV": 0.98, "magnetic_order": "antiferromagnetic", "kind_of_order_is_decided_in_this_method": false}, "notes_on_the_results": {"notes": ["With 2% less and more volume (steps of 0.02 in ln V), and the shape and atoms relaxed, in the same magnetic order, the pressure changes by +2.17 and −1.97 GPa, which is a bulk modulus of 104 GPa. Each 1% of volume changes a by 0.36% and c by 0.28%.", "The r²SCAN+U gap changes by −1 meV when squeezed and by +3 meV when stretched, so dE/d ln V is 0.11 eV and dE/dP is −1.0 meV per GPa. The two sides differ, so that slope is rough.", "The least direct gap changes by 0 meV when squeezed and by +2 meV when stretched, so its dE/d ln V is 0.03 eV and its dE/dP is −0.3 meV per GPa. The two sides differ, so that slope is rough.", "The integral of the spin density's size, which is 0.33 μB per atom, changes by −0.11% when squeezed and by +0.10% when stretched, so d ln m/d ln V is 0.05.", "Its elastic constants didn't settle whether the structure is mechanically stable, and these results are for it with its symmetry kept.", "A slope of under 1 eV in the volume is within the method's error, so even its sign is unsure.", "The remaining notes are on the crystal's structure and ground state.", "The magnetic order is undecided, since the lowest states are too close to rank with confidence.", "The crystal has moments on Cu, which has no U, and in our tests on such compounds the gap in r²SCAN+U was typically a third of HSE06's."]}, "run_times": {"this_property": ["r²SCAN+U relaxation in a fixed cell, 5 runs (18 atoms, 192 k-points, spin-polarised): from 30 s (1 step) to 53 s (5 steps) on 16 vCPUs (AMD EPYC), summing to 3.4 min.", "r²SCAN+U single point with band energies, 3 runs (18 atoms, 192 k-points, bands at 29 k-points, spin-polarised): 27 to 28 s each on 16 vCPUs (AMD EPYC), summing to 82 s.", "Together these used 77 vCPU-minutes."]}}